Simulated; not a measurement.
{"formula": "Ba2B4Se13", "space_group": "P2_1/c", "property": "point defect", "of": {"defect": "F on Se's site", "site": ["Se", "4e", 0.4552, 0.2255, 0.9426]}, "method": {"name": "HSE06 supercell at one k-point, with the atoms held where r²SCAN left them after a search in PBEsol, and corrected for its size", "program": "VASP 6.6.1, with our DFT code for the band gap and the permittivities, and pydefect 0.10.1 for the correction", "known_error": "Twenty donors' levels were 0.13 eV from measured ones on average, but the eight deeper than 0.1 eV were 0.3 off and the worst 1.2; it binds localised holes less deeply than our study in r²SCAN, by up to 2 eV in the widest gaps."}, "notes": ["Charges from +1 to −1 were calculated, in a supercell of 76 atoms whose images lie 11.8 Å apart. There, at one mean-value k-point, away from Γ, VASP relaxed 13 defect structures with PBEsol, and then, with r²SCAN, the best at each charge that the defect held. A relaxation stops, often at its first step in the second functional, once it is predicted to gain under 4 meV more in the first or 8 meV in the second, and that gain is counted. One that runs out of steps may have up to 50 meV left. The size correction (after Kumagai and Oba) uses a static permittivity of 8.4 to 11.1 by axis. Of three sites it is on the one that is lowest at a charge of +1, by 0.61 and 0.77 eV in PBEsol. Its other charges were started only there, and on another site its levels may differ. Of the 13 sites that Se has, only three were calculated.", "Only the nearest neighbours are listed, so longer bonds may be left out.", "The remaining notes are on the crystal's structure and ground state.", "The gap in r²SCAN is typically 20 to 30% too narrow, by our tests."], "caution": "Some of these results are doubtful; see the notes after them.", "structure": {"cell": {"a": 12.89, "b": 11.791, "c": 13.103, "beta": 103.54}, "sites": [["Ba", "4e", 0.1028, 0.1008, 0.2197], ["Ba", "4e", 0.3624, 0.5909, 0.1081], ["B", "4e", 0.0299, 0.726, 0.0876], ["B", "4e", 0.2167, 0.2204, 0.52], ["B", "4e", 0.2368, 0.7314, 0.2948], ["B", "4e", 0.4842, 0.7269, 0.3993], ["Se", "4e", 0.0395, 0.1501, 0.8381], ["Se", "4e", 0.0864, 0.1153, 0.4878], ["Se", "4e", 0.1026, 0.6823, 0.4905], ["Se", "4e", 0.1323, 0.6254, 0.1951], ["Se", "4e", 0.1655, 0.6734, 0.8915], ["Se", "4e", 0.1849, 0.1131, 0.9844], ["Se", "4e", 0.2821, 0.2061, 0.6777], ["Se", "4e", 0.2976, 0.6422, 0.7144], ["Se", "4e", 0.3107, 0.1433, 0.433], ["Se", "4e", 0.3543, 0.621, 0.3706], ["Se", "4e", 0.419, 0.1545, 0.1857], ["Se", "4e", 0.4415, 0.6087, 0.8637], ["Se", "4e", 0.4552, 0.2255, 0.9426]], "relaxed_in": "r²SCAN", "starting_structure": "a measured one from the Crystallography Open Database"}, "values": {"host_band_gap_eV": 2.25, "stable_charges": [1, 0, -1], "transition_levels": [{"charges": "+1/0", "above_valence_band_eV": 0.72, "below_conduction_band_eV": 1.52}, {"charges": "0/-1", "above_valence_band_eV": 0.78, "below_conduction_band_eV": 1.47}]}, "ground_state": {"method": "r²SCAN", "program": "our DFT code", "energy_above_hull_meV_per_atom": 0, "magnetic_order": "none"}, "notes_on_the_results": {"notes": ["VASP then ran HSE06 on four of the defect's structures and on the perfect cell, with the atoms held. Those are the states that were stable in r²SCAN or might become so, and the hybrid hasn't tested any other charge. The valence-band top is the perfect cell's highest level, moved by r²SCAN's step from its k-point to the true top, and the gap of 2.2 eV is HSE06's by our DFT code.", "As the Fermi level rises through the gap, the defect's charge goes from +1 to 0, then −1. (+1/0) lies 0.72 eV above the valence-band top and 1.52 eV below the conduction-band bottom. (0/−1) lies 0.78 eV above the valence-band top and 1.47 eV below the conduction-band bottom.", "Counting from the valence-band top, the study from r²SCAN's energies, in the same gap, has (+1/0) unsettled at 0.47 eV; (0/−1) at 0.90 eV. That study's energy at a charge of 0 isn't plain r²SCAN's, whose self-interaction tends to spread a carrier. The trapped hole's energy is taken from its orbital, as calculated in the same structure without that carrier.", "At a charge of +1, it has 1 B at 1.41 Å, where Se had 1 B at 2.04 Å and 1 Se at 2.40 Å (of which 1 Se is now 3.53 Å away), and lies 0.5 Å off the site, and one Se atom has moved 1.1 Å away from the defect's site. At a charge of 0, with one unpaired electron and 88% of the atoms' spin on two Se, it has 1 B at 1.41 Å, where Se had 1 B at 2.04 Å and 1 Se at 2.40 Å (of which 1 Se is now 3.21 Å away), and lies 0.6 Å off the site. At a charge of −1, it has 1 B at 1.41 Å, where Se had 1 B at 2.04 Å and 1 Se at 2.40 Å (of which 1 Se is now 3.11 Å away), and lies 0.7 Å off the site.", "With self-interaction taken out, the study in r²SCAN traps a hole 0.90 eV from the valence-band top, at a charge of 0. Methods can differ by half an eV or more on such a carrier, even on one structure.", "The charge 0 is stable by only 0.03 eV, which is within this method's error, so it may not be stable at all."]}, "run_times": {"this_property": ["Our DFT code, r²SCAN single point (76 atoms, 6 k-points): 21 s on 16 vCPUs (AMD EPYC).", "Our DFT code, HSE06 single point with band energies (76 atoms, 2 k-points, bands at 1 k-point): 45 min on 32 vCPUs (AMD EPYC).", "Our DFT code, r²SCAN single point with band energies (76 atoms, 12 k-points, bands at 4 k-points): 39 s on 16 vCPUs (AMD EPYC).", "Our DFT code, r²SCAN DFPT Γ-point phonons, permittivity and Born charges with their ground state (76 atoms, 8 k-points, further k-points of its own for the field's response): 32 min on 16 vCPUs (AMD EPYC).", "pydefect, finite-size charge corrections, 30 runs: 2 to 4 s each on 4 vCPUs (Intel Xeon), summing to 71 s.", "Its runs, timed or not, include those on the perfect crystal, and the semilocal search for the defect's structures."]}}